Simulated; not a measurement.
{"material": "amorphous Sc₀.₈Er₀.₂O₁.₅ on Si", "family": "amorphous insulators on silicon, germanium and other cubic channels", "design": {"channel": "Si", "host": "Sc", "guest": "Er", "share": 0.2, "nitrogen": 0}, "what": "one periodic stack of amorphous Sc₀.₈Er₀.₂O₁.₅ and Si(001), with two interfaces", "formula": "Er9Sc37O85Si88", "method": "A stack is periodic, with two abrupt interfaces on Si(001), and has no native oxide, interlayer, hydrogen or fixed charge. The insulator has just enough extra anions to take the electrons of the faces' cut bonds. The insulator was melted and quenched between the faces by the learned potential PET-MAD, with every mass set to 25 u, under restraints that keep the channel whole, its back bonds free of anions, the anions apart and the film unpolarised. Then r²SCAN relaxed it for up to about eight steps at one k-point, with the channel's inner planes held, and lined up the two sides by the potentials at their atoms. The insulator's edges are medians over 6 cells of the glass alone, which PET-MAD quenched and r²SCAN relaxed. They are from PBE0 with 1/ε∞ of exact exchange, in one snapshot of PET-MAD's zero-point and 300 K vibrations. The channel's edges are HSE06's at r²SCAN's lattice, with the valence edge raised as spin–orbit coupling raises r²SCAN's. The code is our DFT code, but for the channel's lattice and spin–orbit shift and the glass's ε∞, which are VASP's.", "check_against_measurements": {"summary": "This method failed its check, against internal photoemission from one group on 12 channels and photoemission from seven groups on silicon. Between channels, a change in the insulator's conduction edge over the channel's valence edge was 0.68 eV off (root mean square), where 0.5 was allowed and predicting no change gives 0.70. A change of insulator was 0.69 eV off for electrons, against 0.64, and 0.87 for holes, against 0.92. Without silica, both were about twice as far off as predicting no change. Against internal photoemission, the conduction edges of insulators other than silica lay 0.5 eV too low on silicon, on average, and 0.5 eV too high on germanium. Barriers for holes were 0.7 eV too high on average, and Al₂O₃'s and HfO₂'s on silicon 0.9 to 2.3 eV too high. Nine of the alloy channels weren't compared, SiGe among them. The channel's gap, which the barrier for electrons subtracts, is unchecked, as are the density, the permittivity and the bonds.", "properties": {}}, "known_limit": "Where our DFT code holds a lanthanide's 4f shell in the core, it uses pslibrary's PAW files with an added f projector. That projector was set by agreement with VASP, so a repeat in VASP isn't wholly independent.", "caveats": ["The potential feels no long-range field, and it sets where the ions near the interface end up, and so the interface's dipole. Melting eight pairs again in r²SCAN moved their mean barriers by up to 0.7 eV, and the standard errors leave that out.", "A stack has a gap if r²SCAN gives it over 0.3 eV at its one k-point. The others are averaged in, and the mean is unsound if they are the majority.", "The learned potential treated Er as Y. DFT has Er with its 4f shell in the core, so the edges leave out any 4f levels.", "By our own rule, a cell is partly crystallised if its cations' strongest Bragg peak is over half a perfect crystal's. Glassy ones have 0.15 to 0.4 of it, and some lie between.", "The hybrid's gaps of these glasses can miss those of real films by about 2 eV either way. Silica's is 9.9 eV against a measured 8.9 (Afanas'ev and Stesmans, 2000)."], "against_photoemission": "This very pair wasn't compared. In the check's Sc₂O₃ on Si, the insulator's conduction edge over the channel's valence edge is 0.33 eV below one group's measured value, and the barrier for holes is 0.51 eV above what follows from that group's gap of the insulator. This design may miss by another amount.", "this_stack": {"electron_barrier_ev": 1.458, "hole_barrier_ev": 3.384, "r2scan_gap_at_one_k_point_ev": 1.218}, "mean_of_all_stacks": {"electron_barrier_ev": 1.636, "hole_barrier_ev": 3.205, "percent_with_a_gap": 100.0}, "partly_crystallised": false, "strongest_bragg_peak_of_the_cations": 0.35, "mean_atom_of_the_channel_faces": {"bonds_to_insulator_anions": 2.0, "bonds_to_insulator_cations": 0.0, "bonds_along_the_face": 0.0, "share_with_under_four_bonds": 0.0}, "largest_force_left_ev_angstrom": 0.102, "quench_ps": 13.8, "structure_from_learned_potential": {"lattice_angstrom": [[10.88, 0.0, 0.0], [0.0, 10.88, 0.0], [0.0, 0.0, 30.376]], "sites_fractional": [["Si", 0.9731, 0.9596, 0.4459], ["Si", 0.2694, 0.2778, 0.4506], ["Si", 0.0162, 0.526, 0.4493], ["Si", 0.2222, 0.7343, 0.4479], ["Si", 0.5196, 0.029, 0.4468], ["Si", 0.7503, 0.2185, 0.4558], ["Si", 0.4929, 0.4748, 0.4587], ["Si", 0.7506, 0.7689, 0.4447], ["Si", 0.1265, 0.3822, 0.405], ["Si", 0.3733, 0.1342, 0.4045], ["Si", 0.1211, 0.8681, 0.4], ["Si", 0.383, 0.6242, 0.4108], ["Si", 0.6353, 0.3706, 0.4111], ["Si", 0.8784, 0.1185, 0.4045], ["Si", 0.6213, 0.8848, 0.4006], ["Si", 0.8705, 0.6265, 0.4038], ["Si", 0.0024, 0.2517, 0.3605], ["Si", 0.2509, 0.0018, 0.3596], ["Si", 0.9949, 0.7459, 0.3566], ["Si", 0.2555, 0.5045, 0.3605], ["Si", 0.5054, 0.2543, 0.3604], ["Si", 0.7516, 0.0035, 0.357], ["Si", 0.4968, 0.7494, 0.3603], ["Si", 0.7489, 0.4962, 0.3607], ["Si", 0.125, 0.125, 0.3134], ["Si", 0.375, 0.375, 0.3134], ["Si", 0.125, 0.625, 0.3134], ["Si", 0.375, 0.875, 0.3134], ["Si", 0.625, 0.125, 0.3134], ["Si", 0.875, 0.375, 0.3134], ["Si", 0.625, 0.625, 0.3134], ["Si", 0.875, 0.875, 0.3134], ["Si", 0.0, 0.0, 0.2686], ["Si", 0.25, 0.25, 0.2686], ["Si", 0.0, 0.5, 0.2686], ["Si", 0.25, 0.75, 0.2686], ["Si", 0.5, 0.0, 0.2686], ["Si", 0.75, 0.25, 0.2686], ["Si", 0.5, 0.5, 0.2686], ["Si", 0.75, 0.75, 0.2686], ["Si", 0.125, 0.375, 0.2238], ["Si", 0.375, 0.125, 0.2238], ["Si", 0.125, 0.875, 0.2238], ["Si", 0.375, 0.625, 0.2238], ["Si", 0.625, 0.375, 0.2238], ["Si", 0.875, 0.125, 0.2238], ["Si", 0.625, 0.875, 0.2238], ["Si", 0.875, 0.625, 0.2238], ["Si", 0.0, 0.25, 0.1791], ["Si", 0.25, 0.0, 0.1791], ["Si", 0.0, 0.75, 0.1791], ["Si", 0.25, 0.5, 0.1791], ["Si", 0.5, 0.25, 0.1791], ["Si", 0.75, 0.0, 0.1791], ["Si", 0.5, 0.75, 0.1791], ["Si", 0.75, 0.5, 0.1791], ["Si", 0.125, 0.125, 0.1343], ["Si", 0.375, 0.375, 0.1343], ["Si", 0.125, 0.625, 0.1343], ["Si", 0.375, 0.875, 0.1343], ["Si", 0.625, 0.125, 0.1343], ["Si", 0.875, 0.375, 0.1343], ["Si", 0.625, 0.625, 0.1343], ["Si", 0.875, 0.875, 0.1343], ["Si", 0.9994, 0.9985, 0.0854], ["Si", 0.2519, 0.2503, 0.0907], ["Si", 0.9999, 0.4994, 0.0895], ["Si", 0.252, 0.7518, 0.0868], ["Si", 0.5014, 0.9952, 0.0898], ["Si", 0.7518, 0.2494, 0.0876], ["Si", 0.4998, 0.4995, 0.0873], ["Si", 0.753, 0.7512, 0.0893], ["Si", 0.1308, 0.3768, 0.0459], ["Si", 0.3785, 0.1257, 0.0473], ["Si", 0.1279, 0.8723, 0.0385], ["Si", 0.3836, 0.6323, 0.0406], ["Si", 0.6269, 0.3735, 0.042], ["Si", 0.8721, 0.1263, 0.0388], ["Si", 0.6285, 0.8746, 0.044], ["Si", 0.88, 0.6278, 0.0443], ["Si", 0.0231, 0.2425, 0.9988], ["Si", 0.2402, 0.028, 0.9998], ["Si", 0.0216, 0.721, 0.9935], ["Si", 0.2377, 0.5189, 0.001], ["Si", 0.5175, 0.2252, 1.0], ["Si", 0.7237, 0.0146, 0.9948], ["Si", 0.5366, 0.7316, 0.9944], ["Si", 0.7413, 0.5175, 1.0], ["Er", 0.2012, 0.9643, 0.8106], ["O", 0.212, 0.2304, 0.4962], ["Sc", 0.6372, 0.3532, 0.8461], ["O", 0.6349, 0.618, 0.9864], ["Er", 0.0561, 0.7262, 0.7624], ["O", 0.8323, 0.7442, 0.8724], ["O", 0.2367, 0.3194, 0.7739], ["O", 0.5451, 0.5011, 0.5088], ["O", 0.1931, 0.6361, 0.7156], ["O", 0.2271, 0.9516, 0.5664], ["O", 0.3606, 0.6062, 0.7951], ["Sc", 0.8665, 0.4268, 0.6936], ["O", 0.2856, 0.6106, 0.6329], ["Sc", 0.5885, 0.0712, 0.5412], ["O", 0.3866, 0.3288, 0.7071], ["O", 0.9568, 0.472, 0.4932], ["O", 0.9611, 0.7973, 0.7014], ["Sc", 0.5647, 0.4228, 0.7082], ["Sc", 0.2203, 0.2835, 0.5582], ["O", 0.8611, 0.6378, 0.7714], ["O", 0.9692, 0.7489, 0.9448], ["Sc", 0.1163, 0.0324, 0.6138], ["O", 0.9091, 0.5923, 0.6575], ["O", 0.8875, 0.3292, 0.6375], ["Sc", 0.2035, 0.2571, 0.835], ["O", 0.0348, 0.3466, 0.8572], ["Er", 0.8901, 0.9848, 0.6997], ["O", 0.2789, 0.4593, 0.9537], ["O", 0.5361, 0.2036, 0.5802], ["O", 0.2359, 0.1964, 0.6196], ["O", 0.4474, 0.2608, 0.9548], ["O", 0.4601, 0.8926, 0.7664], ["O", 0.672, 0.7704, 0.6578], ["O", 0.7079, 0.5341, 0.6905], ["O", 0.0214, 0.1927, 0.5731], ["O", 0.5551, 0.5789, 0.6019], ["O", 0.1076, 0.4155, 0.5822], ["O", 0.0252, 0.1237, 0.6716], ["O", 0.9777, 0.9396, 0.5822], ["Er", 0.9155, 0.3781, 0.5514], ["O", 0.4119, 0.8183, 0.6843], ["O", 0.726, 0.0242, 0.66], ["O", 0.5477, 0.3505, 0.6437], ["O", 0.5013, 0.9824, 0.8775], ["Sc", 0.8931, 0.0561, 0.8262], ["O", 0.8769, 0.1049, 0.7566], ["O", 0.9364, 0.1086, 0.8898], ["O", 0.4987, 0.2594, 0.8727], ["O", 0.4517, 0.5783, 0.7104], ["Sc", 0.3792, 0.1866, 0.7539], ["O", 0.0981, 0.3774, 0.6955], ["O", 0.3969, 0.6982, 0.5483], ["O", 0.4641, 0.9867, 0.4945], ["Sc", 0.5342, 0.5837, 0.8151], ["O", 0.5714, 0.137, 0.7664], ["O", 0.0084, 0.3003, 0.948], ["O", 0.8996, 0.3596, 0.7574], ["O", 0.1295, 0.941, 0.8815], ["Sc", 0.1276, 0.4253, 0.9123], ["O", 0.112, 0.6941, 0.5754], ["O", 0.3534, 0.4047, 0.568], ["Sc", 0.1069, 0.0849, 0.9176], ["O", 0.7174, 0.2929, 0.7023], ["Sc", 0.5836, 0.674, 0.5396], ["Sc", 0.9251, 0.4755, 0.8065], ["Er", 0.5761, 0.9326, 0.7047], ["Er", 0.0631, 0.2131, 0.7428], ["O", 0.7788, 0.2292, 0.8331], ["O", 0.7226, 0.9648, 0.8308], ["O", 0.0929, 0.5318, 0.7874], ["Sc", 0.5373, 0.0028, 0.8127], ["Sc", 0.2577, 0.5747, 0.5718], ["O", 0.0497, 0.5809, 0.8849], ["Sc", 0.2796, 0.9568, 0.6979], ["Sc", 0.4169, 0.3971, 0.9072], ["O", 0.241, 0.8164, 0.4923], ["O", 0.2924, 0.0159, 0.9503], ["O", 0.6319, 0.1217, 0.4701], ["Sc", 0.5387, 0.4036, 0.5742], ["O", 0.2279, 0.0937, 0.7374], ["O", 0.1214, 0.6292, 0.4642], ["O", 0.5152, 0.7878, 0.9467], ["Sc", 0.2432, 0.4594, 0.728], ["Sc", 0.209, 0.5803, 0.8332], ["O", 0.9608, 0.8798, 0.8106], ["O", 0.5519, 0.9039, 0.5708], ["Sc", 0.0951, 0.8455, 0.5401], ["Er", 0.648, 0.8565, 0.8979], ["Sc", 0.358, 0.7304, 0.7436], ["O", 0.6208, 0.1233, 0.9847], ["O", 0.2155, 0.8538, 0.7495], ["Sc", 0.0252, 0.794, 0.8751], ["O", 0.825, 0.2304, 0.503], ["O", 0.7537, 0.948, 0.9493], ["Sc", 0.7393, 0.5862, 0.6193], ["O", 0.1602, 0.8991, 0.6544], ["O", 0.2678, 0.4304, 0.8676], ["Sc", 0.7963, 0.7011, 0.7065], ["O", 0.3809, 0.3742, 0.4637], ["O", 0.1229, 0.6083, 0.9853], ["O", 0.4314, 0.0819, 0.6849], ["O", 0.7453, 0.7201, 0.5745], ["Sc", 0.0668, 0.2927, 0.6379], ["O", 0.7339, 0.423, 0.5796], ["O", 0.1166, 0.1218, 0.9877], ["O", 0.8084, 0.4579, 0.8624], ["Sc", 0.3721, 0.8751, 0.5379], ["Sc", 0.404, 0.2313, 0.6486], ["Sc", 0.8681, 0.5924, 0.9063], ["Sc", 0.778, 0.7973, 0.8058], ["Sc", 0.8903, 0.2829, 0.888], ["O", 0.3449, 0.1101, 0.8194], ["Sc", 0.9165, 0.0764, 0.5411], ["O", 0.024, 0.9919, 0.495], ["O", 0.231, 0.2071, 0.8984], ["O", 0.7407, 0.8567, 0.7402], ["Sc", 0.4037, 0.1157, 0.9035], ["Sc", 0.7395, 0.2314, 0.7637], ["O", 0.5367, 0.4985, 0.8726], ["Er", 0.0966, 0.6999, 0.6505], ["O", 0.6125, 0.7376, 0.828], ["O", 0.6082, 0.4169, 0.784], ["O", 0.0792, 0.1284, 0.8114], ["O", 0.6641, 0.7249, 0.4843], ["Er", 0.712, 0.222, 0.632], ["O", 0.1591, 0.7528, 0.8295], ["O", 0.8102, 0.4785, 0.9547], ["O", 0.751, 0.058, 0.5706], ["Sc", 0.7134, 0.8825, 0.6035], ["O", 0.8612, 0.8641, 0.4608], ["Sc", 0.4524, 0.6611, 0.6511]]}, "structure_after_r2scan": {"lattice_angstrom": [[10.88, 0.0, 0.0], [0.0, 10.88, 0.0], [0.0, 0.0, 30.376]], "sites_fractional": [["Si", 0.9705, 0.9583, 0.4454], ["Si", 0.2667, 0.2767, 0.4502], ["Si", 0.0132, 0.5237, 0.4488], ["Si", 0.2185, 0.7314, 0.4478], ["Si", 0.5176, 0.0277, 0.4466], ["Si", 0.7463, 0.2172, 0.4553], ["Si", 0.4888, 0.4728, 0.4577], ["Si", 0.7486, 0.7685, 0.4444], ["Si", 0.1243, 0.381, 0.4051], ["Si", 0.3713, 0.1327, 0.4049], ["Si", 0.1198, 0.8673, 0.4003], ["Si", 0.381, 0.6235, 0.411], ["Si", 0.6332, 0.3701, 0.4111], ["Si", 0.8766, 0.1182, 0.4047], ["Si", 0.6195, 0.8841, 0.4007], ["Si", 0.8682, 0.6255, 0.4041], ["Si", 0.0013, 0.2506, 0.3602], ["Si", 0.2499, 0.0006, 0.3594], ["Si", 0.9936, 0.7448, 0.3567], ["Si", 0.2539, 0.5034, 0.3603], ["Si", 0.504, 0.2526, 0.3603], ["Si", 0.7503, 0.0024, 0.357], ["Si", 0.4958, 0.7484, 0.36], ["Si", 0.7479, 0.4956, 0.3603], ["Si", 0.125, 0.125, 0.3134], ["Si", 0.375, 0.375, 0.3134], ["Si", 0.125, 0.625, 0.3134], ["Si", 0.375, 0.875, 0.3134], ["Si", 0.625, 0.125, 0.3134], ["Si", 0.875, 0.375, 0.3134], ["Si", 0.625, 0.625, 0.3134], ["Si", 0.875, 0.875, 0.3134], ["Si", 0.0, 0.0, 0.2686], ["Si", 0.25, 0.25, 0.2686], ["Si", 0.0, 0.5, 0.2686], ["Si", 0.25, 0.75, 0.2686], ["Si", 0.5, 0.0, 0.2686], ["Si", 0.75, 0.25, 0.2686], ["Si", 0.5, 0.5, 0.2686], ["Si", 0.75, 0.75, 0.2686], ["Si", 0.125, 0.375, 0.2238], ["Si", 0.375, 0.125, 0.2238], ["Si", 0.125, 0.875, 0.2238], ["Si", 0.375, 0.625, 0.2238], ["Si", 0.625, 0.375, 0.2238], ["Si", 0.875, 0.125, 0.2238], ["Si", 0.625, 0.875, 0.2238], ["Si", 0.875, 0.625, 0.2238], ["Si", 0.0, 0.25, 0.1791], ["Si", 0.25, 0.0, 0.1791], ["Si", 0.0, 0.75, 0.1791], ["Si", 0.25, 0.5, 0.1791], ["Si", 0.5, 0.25, 0.1791], ["Si", 0.75, 0.0, 0.1791], ["Si", 0.5, 0.75, 0.1791], ["Si", 0.75, 0.5, 0.1791], ["Si", 0.125, 0.125, 0.1343], ["Si", 0.375, 0.375, 0.1343], ["Si", 0.125, 0.625, 0.1343], ["Si", 0.375, 0.875, 0.1343], ["Si", 0.625, 0.125, 0.1343], ["Si", 0.875, 0.375, 0.1343], ["Si", 0.625, 0.625, 0.1343], ["Si", 0.875, 0.875, 0.1343], ["Si", 0.9986, 0.999, 0.0853], ["Si", 0.2507, 0.2508, 0.0909], ["Si", 0.0002, 0.4992, 0.0895], ["Si", 0.2525, 0.7504, 0.0868], ["Si", 0.5015, 0.9946, 0.0899], ["Si", 0.752, 0.2481, 0.0876], ["Si", 0.5, 0.4994, 0.0874], ["Si", 0.7528, 0.7514, 0.0892], ["Si", 0.1297, 0.3761, 0.0454], ["Si", 0.3768, 0.1256, 0.0481], ["Si", 0.1265, 0.8709, 0.0388], ["Si", 0.3835, 0.6305, 0.04], ["Si", 0.6272, 0.3731, 0.0423], ["Si", 0.8701, 0.1254, 0.0378], ["Si", 0.6277, 0.8737, 0.0435], ["Si", 0.8805, 0.6278, 0.0445], ["Si", 0.0228, 0.2411, 0.9985], ["Si", 0.2383, 0.0269, 0.0012], ["Si", 0.0213, 0.7196, 0.9936], ["Si", 0.2365, 0.5172, 0.0008], ["Si", 0.5155, 0.225, 0.0013], ["Si", 0.7197, 0.0134, 0.994], ["Si", 0.5372, 0.7308, 0.9942], ["Si", 0.7425, 0.5173, 0.0009], ["Er", 0.1918, 0.9648, 0.8101], ["O", 0.2092, 0.2306, 0.4962], ["Sc", 0.6346, 0.3508, 0.8465], ["O", 0.6372, 0.6181, 0.9865], ["Er", 0.053, 0.7267, 0.7616], ["O", 0.8303, 0.7459, 0.8723], ["O", 0.2267, 0.3174, 0.7717], ["O", 0.5399, 0.499, 0.5082], ["O", 0.1855, 0.6371, 0.7147], ["O", 0.2206, 0.9502, 0.566], ["O", 0.358, 0.6091, 0.7954], ["Sc", 0.8624, 0.4253, 0.6931], ["O", 0.2845, 0.6172, 0.6338], ["Sc", 0.5813, 0.0718, 0.5419], ["O", 0.3768, 0.3344, 0.7047], ["O", 0.9541, 0.4694, 0.4931], ["O", 0.9569, 0.7988, 0.7012], ["Sc", 0.5603, 0.4246, 0.7072], ["Sc", 0.2133, 0.2852, 0.5581], ["O", 0.86, 0.6391, 0.771], ["O", 0.9686, 0.7469, 0.9444], ["Sc", 0.1079, 0.0302, 0.6123], ["O", 0.9062, 0.5944, 0.6578], ["O", 0.8752, 0.3293, 0.6356], ["Sc", 0.2004, 0.2547, 0.8334], ["O", 0.0348, 0.3447, 0.8562], ["Er", 0.8811, 0.9841, 0.7003], ["O", 0.2764, 0.4585, 0.9527], ["O", 0.5317, 0.2044, 0.582], ["O", 0.2272, 0.1953, 0.619], ["O", 0.4453, 0.2622, 0.9558], ["O", 0.4638, 0.8862, 0.7671], ["O", 0.6598, 0.7727, 0.6591], ["O", 0.7052, 0.5336, 0.6896], ["O", 0.0121, 0.1907, 0.5725], ["O", 0.5515, 0.5771, 0.6029], ["O", 0.0977, 0.4133, 0.5819], ["O", 0.0122, 0.1228, 0.6713], ["O", 0.9718, 0.9378, 0.5809], ["Er", 0.9085, 0.3745, 0.5497], ["O", 0.4082, 0.8239, 0.6848], ["O", 0.7182, 0.0254, 0.6612], ["O", 0.5475, 0.3493, 0.644], ["O", 0.4979, 0.9824, 0.8775], ["Sc", 0.8868, 0.056, 0.8254], ["O", 0.8721, 0.1049, 0.7559], ["O", 0.9379, 0.1076, 0.8881], ["O", 0.4967, 0.2552, 0.873], ["O", 0.4564, 0.5855, 0.7106], ["Sc", 0.3695, 0.1845, 0.7499], ["O", 0.0832, 0.3754, 0.6945], ["O", 0.3956, 0.6969, 0.549], ["O", 0.4621, 0.9835, 0.4945], ["Sc", 0.5313, 0.5802, 0.8144], ["O", 0.5677, 0.1328, 0.7634], ["O", 0.0094, 0.2963, 0.9468], ["O", 0.8944, 0.3595, 0.7576], ["O", 0.1294, 0.9406, 0.8802], ["Sc", 0.1244, 0.4276, 0.9119], ["O", 0.1103, 0.6947, 0.5765], ["O", 0.3486, 0.4038, 0.5709], ["Sc", 0.1074, 0.0836, 0.9173], ["O", 0.7139, 0.2926, 0.7019], ["Sc", 0.5812, 0.6686, 0.5388], ["Sc", 0.9234, 0.4759, 0.8065], ["Er", 0.5708, 0.9357, 0.7065], ["Er", 0.054, 0.2105, 0.7416], ["O", 0.7752, 0.2266, 0.8327], ["O", 0.7162, 0.9641, 0.8302], ["O", 0.0913, 0.5325, 0.786], ["Sc", 0.5281, 0.0076, 0.8123], ["Sc", 0.2565, 0.5774, 0.5729], ["O", 0.0452, 0.5799, 0.8836], ["Sc", 0.2719, 0.9559, 0.6962], ["Sc", 0.4131, 0.3944, 0.9066], ["O", 0.2373, 0.8121, 0.4929], ["O", 0.2919, 0.0126, 0.9517], ["O", 0.6283, 0.1209, 0.4704], ["Sc", 0.5358, 0.4039, 0.5746], ["O", 0.2159, 0.0951, 0.7336], ["O", 0.1177, 0.627, 0.4645], ["O", 0.5174, 0.7837, 0.9455], ["Sc", 0.228, 0.4574, 0.7264], ["Sc", 0.2061, 0.5807, 0.8326], ["O", 0.9579, 0.881, 0.8097], ["O", 0.5399, 0.9103, 0.5735], ["Sc", 0.0895, 0.8431, 0.5392], ["Er", 0.643, 0.8572, 0.8969], ["Sc", 0.3576, 0.7325, 0.744], ["O", 0.6138, 0.12, 0.9842], ["O", 0.2128, 0.8548, 0.7497], ["Sc", 0.0224, 0.7943, 0.8747], ["O", 0.8189, 0.2303, 0.5032], ["O", 0.7468, 0.9494, 0.9475], ["Sc", 0.7373, 0.5849, 0.6186], ["O", 0.1523, 0.8967, 0.6534], ["O", 0.2636, 0.4281, 0.8667], ["Sc", 0.7927, 0.7018, 0.7065], ["O", 0.3771, 0.3731, 0.4646], ["O", 0.1225, 0.6074, 0.9844], ["O", 0.4243, 0.0857, 0.6852], ["O", 0.7365, 0.7239, 0.5756], ["Sc", 0.0543, 0.2893, 0.6364], ["O", 0.7312, 0.4321, 0.5767], ["O", 0.1159, 0.1203, 0.9874], ["O", 0.8079, 0.455, 0.8625], ["Sc", 0.3672, 0.874, 0.538], ["Sc", 0.3976, 0.2337, 0.6466], ["Sc", 0.8642, 0.5939, 0.9067], ["Sc", 0.7742, 0.7975, 0.8058], ["Sc", 0.8904, 0.2814, 0.8874], ["O", 0.3406, 0.1053, 0.8132], ["Sc", 0.9085, 0.0737, 0.54], ["O", 0.0204, 0.9911, 0.495], ["O", 0.2362, 0.1971, 0.8957], ["O", 0.7378, 0.8589, 0.7395], ["Sc", 0.4066, 0.113, 0.9082], ["Sc", 0.7334, 0.2316, 0.7632], ["O", 0.5326, 0.4946, 0.8718], ["Er", 0.0934, 0.7012, 0.6506], ["O", 0.6137, 0.7305, 0.8289], ["O", 0.6052, 0.4123, 0.7839], ["O", 0.0748, 0.1279, 0.8093], ["O", 0.6625, 0.7255, 0.4846], ["Er", 0.7054, 0.2182, 0.6335], ["O", 0.1525, 0.7525, 0.828], ["O", 0.8103, 0.4784, 0.9551], ["O", 0.7433, 0.057, 0.5713], ["Sc", 0.7012, 0.885, 0.6049], ["O", 0.8589, 0.8631, 0.4613], ["Sc", 0.4539, 0.6683, 0.6514]]}, "definitions": "The barrier for holes is the channel's valence edge less the insulator's, and that for electrons is the insulator's conduction edge less the channel's. By our own rule, the glass's valence edge passes over one filled level for every 20 anions, which in oxides usually puts it 0.2 to 0.7 eV under the highest, and with nitrogen can put it further. Its conduction edge passes over up to as many empty levels that are spread over fewer than ten atoms.", "run_times": ["r²SCAN and HSE06 on the channel's crystal in our DFT code (8 atoms): 26 s on 16 vCPUs (Intel Xeon).", "melt, quench and vibrations of the glass with PET-MAD, 6 runs (100 atoms): 1,855 to 2,934 s each on 4 vCPUs (AMD EPYC).", "r²SCAN relaxation of the glass in our DFT code, 6 runs (100 atoms): 151 to 517 s each on 16 vCPUs (AMD EPYC, Intel Xeon).", "levels of the glass in our DFT code, once with HSE06 and twice with dielectric-dependent PBE0, 6 runs (100 atoms): 275 to 512 s each on 16 vCPUs (AMD EPYC, Intel Xeon).", "melt and quench of the insulator on the channel with PET-MAD, 10 runs (219 atoms): 713 to 1,562 s each on 16 vCPUs (AMD EPYC, Intel Xeon).", "r²SCAN relaxation of the stack in our DFT code, 10 runs (219 atoms): 120 to 293 s each on 16 vCPUs (AMD EPYC, Intel Xeon)."]}